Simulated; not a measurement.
{"formula": "CsCdAuS2", "space_group": "Cmme", "property": "relaxed structure and ground state", "method": {"name": "LAK", "program": "VASP 6.6.1", "in_general": "The crystal is relaxed with density functional theory in VASP, a plane-wave PAW code, using LAK, a meta-GGA functional, with spin. DFT starts from a learned potential's guess (PET-MAD or PET-OMat) where that lies near the starting structure, and from the starting structure too where the guess goes far. A few collinear magnetic orders are tried wherever a moment survives, and the relaxation keeps the starting symmetry unless such an order lowers it. All this is at 0 K, for perfectly ordered crystals, without zero-point energy, spin–orbit coupling, a Hubbard U or long-range dispersion forces. VASP gives the energies, forces and stresses, and our own optimiser moves the atoms and the cell, with the stress corrected for the finite cutoff."}, "values": {"volume_Å3_per_atom": 30.11, "density_g_per_cm3": 5.59, "formation_energy_eV_per_atom": -0.974, "band_gap_eV": 2.68, "least_direct_gap_eV": 3.02, "magnetic_order": "none"}, "structure": {"cell": {"a": 6.843, "b": 14.166, "c": 6.212}, "sites": [["Cs", "4g", 0, 0.25, 0.271], ["Cd", "4a", 0.25, 0, 0], ["Au", "4d", 0, 0, 0.5], ["S", "8m", 0, 0.1065, 0.7899]], "relaxed_in": "LAK", "starting_structure": "a measured one from the Crystallography Open Database", "before_relaxation": {"space_group": "Cmme", "cell": {"a": 6.583, "b": 14.055, "c": 6.037}, "sites": [["Cs", "4g", 0, 0.25, 0.2719], ["Cd", "4a", 0.25, 0, 0], ["Au", "4d", 0, 0, 0.5], ["S", "8m", 0, 0.1087, 0.7881]]}}, "measured": ["Measured at an unlisted temperature: a = 6.583 Å, b = 14.055 Å and c = 6.037 Å (Chemistry - A European Journal, 1998; COD 1510375). The relaxed volume is 7.8% larger. In the measured cell, the relaxed fractional coordinates put every atom within 0.04 Å of its measured place."], "notes_on_the_results": {"notes": ["Relaxed CsCdAuS₂: space group Cmme, 10 atoms in the primitive cell, 30.11 Å³ per atom, 5.59 g/cm³", "Neighbours: Cs has 8 S (2 at 3.61, 2 at 3.81 and 4 at 4.00 Å) and 2 Au at 3.82 Å [CsS₈ cube]. Cd has 4 S at 2.63 Å [CdS₄ tetrahedron, angles 99 to 120°]. Au has 2 S at 2.35 Å (180° apart). S has 1 Au at 2.35 Å, 2 Cd at 2.63 Å and 4 Cs (1 at 3.61, 1 at 3.81 and 2 at 4.00 Å). The shortest Cd–Cd distance is 3.42 Å, Au–Au 3.42 Å and Cd–Au 3.55 Å.", "Formation energy: −0.974 eV per atom, from bcc Cs (space group Im-3m), hcp Cd (space group P6_3/mmc), fcc Au (space group Fm-3m) and orthorhombic S₈ (space group Fddd).", "Magnetism: no moments survive from a start with parallel spins.", "Band gap (LAK): 2.68 eV, indirect, from the zone-boundary point k = (0, 1, 0.5) to Γ. The least direct gap is 3.02 eV, at Γ. Here k is in the reciprocal axes of the conventional cell."]}, "run_times": {"this_calculation": ["VASP, LAK single point, 2 runs (10 atoms): 3.2 min (16 k-points, spin-polarised, light settings) and 5.8 min (96 k-points) on 4 vCPUs (AMD EPYC).", "The learned potential PET-OMat, finite-difference Hessian to precondition DFT's relaxation (10 atoms): 7 s on 4 vCPUs (Intel Xeon).", "VASP, LAK relaxation (10 atoms, 16 k-points, 4 steps): 7.4 min on 4 vCPUs (AMD EPYC).", "VASP, LAK single point with band energies (10 atoms, 36 k-points, bands at 85 k-points): 19 min on 4 vCPUs (AMD EPYC).", "Together these used 2.3 vCPU-hours."]}}